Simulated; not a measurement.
{"formula": "CuZrSnS4", "space_group": "Imma", "property": "electric field gradients and quadrupole couplings", "method": {"name": "r²SCAN", "program": "dft", "known_error": "In our tests on 74 crystals, 83 quadrupole couplings of various elements lay typically 10% from the measured ones, and within 25% four times in five, though small ones can be far off."}, "notes": ["The gradients are for atoms at rest. Vzz is the tensor's principal value of largest size. A coupling is the size of eQVzz/h, for the isotope's tabulated quadrupole moment Q (Stone, IAEA, INDC(NDS)-0833, 2021). A site's number counts its element's sites in the structure's order.", "Spin–orbit coupling is left out, which can move the gradients at and beside Sn. In our tests it moved some heavy elements' by next to nothing, and Bi's in Bi₂Se₃ by over half."], "caution": "Some of these results are doubtful; see the notes after them.", "structure": {"cell": {"a": 7.375, "b": 7.463, "c": 10.745}, "sites": [["Cu", "4e", 0, 0.25, 0.6254], ["Zr", "4c", 0.25, 0.25, 0.25], ["Sn", "4a", 0, 0, 0], ["S", "8h", 0, 0.0061, 0.2482], ["S", "8i", 0.243, 0.25, 0.4882]], "relaxed_in": "r²SCAN", "starting_structure": "a calculated one from the Alexandria database"}, "values": {"sites": {"Cu": {"Vzz_1e21_V_per_m2": -1.3, "asymmetry": 0.84, "Vzz_axis": "along a", "isotope": "63Cu", "quadrupole_coupling_size_MHz": 6.91, "highest_NQR_line_MHz": 3.84}, "Zr": {"Vzz_1e21_V_per_m2": -2.83, "asymmetry": 0.51, "isotope": "91Zr", "quadrupole_coupling_size_MHz": 12.1, "highest_NQR_line_MHz": 3.46}, "Sn": {"Vzz_1e21_V_per_m2": 2.23, "asymmetry": 0.48}, "S1": {"Vzz_1e21_V_per_m2": 5.49, "asymmetry": 0.74, "isotope": "33S", "quadrupole_coupling_size_MHz": 9.21, "highest_NQR_line_MHz": 5.01}, "S2": {"Vzz_1e21_V_per_m2": -5.9, "asymmetry": 0.47, "isotope": "33S", "quadrupole_coupling_size_MHz": 9.9, "highest_NQR_line_MHz": 5.13}}}, "ground_state": {"method": "r²SCAN", "program": "dft", "energy_above_hull_meV_per_atom": 51, "magnetic_order": "none"}, "notes_on_the_results": {"notes": ["By Löwdin's projections, Cu's d orbitals hold 9.77 electrons, and dxy + dx²−y² − (dxz + dyz)/2 − dz² is −0.03, with z along the axis of Vzz. These counts move charge from anions to cations, so they compare only between sites with like neighbours, and to about 0.03 electron. A positive imbalance makes Vzz more positive, but uneven p orbitals, which aren't counted, often outweigh it.", "At Zr, Sn, S1 and S2, a coarser mesh of k-points may change the gradient by up to a quarter, or by 0.04 × 10²¹ V/m² where it is small.", "Where the asymmetry is near 1, Vzz's sign and axis say little."]}, "run_times": {"this_property": ["r²SCAN single point with electric field gradients, 2 runs (14 atoms): 9 s (300 k-points) and 19 s (9×9×9 k-mesh) on 16 vCPUs (AMD EPYC).", "r²SCAN single point (14 atoms, 300 k-points): 14 s on 16 vCPUs (AMD EPYC).", "Together these used 11 vCPU-minutes."]}}